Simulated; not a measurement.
{"film": "WSi2", "face": "tetragonal WSi₂(112)", "precursor": "WO2Cl2", "co_reactants": ["SiHCl3", "H2"], "about": "A calculated cycle of thermal atomic layer deposition (ALD), in growth on one face of the film itself, so it says nothing of nucleation on another material. Its values are calculated, and use a measurement only where they say so. The precursor and the process may never have been tried, and volatility wasn't calculated. * marks an adsorbed species, (g) a gas and (s) a solid. Formulas show which atoms are joined, and no multiple bonds.", "caveat": "In rev-vdW-DF2's tests of this slab with Cl, CO and an adatom, a finer k-mesh than the energies' moved an energy of adsorption by up to 0.005 eV (0.3%), a wider cell (where the site was the same) by 0.04 eV (2.4%), and more held layers by 0.09 eV (5.5%), where the percentages are of those energies' mean size. Its outer atoms shift off their symmetric places, in patterns that lie within 0.02 eV a cell of one another. The film is taken to be this form of the crystal, though it may grow in another, or be amorphous.", "series": ["Thermal ALD on tetragonal WSi₂(112) with SiHCl3 and then H2, in which the metal's precursor changes", "Thermal ALD on tetragonal WSi₂(112) from WO2Cl2, in which the co-reactant changes", "Thermal ALD from WO2Cl2 and SiHCl3 and then H2, in which the film or its face changes"], "conditions": "WO2Cl2 at 10 Pa for 2 s, then SiHCl3 at 100 Pa for 10 s, then H2 at 100 Pa for 10 s, each followed by 5 s in vacuum.", "method": {"slab": "The slab was cut from the crystal at rev-vdW-DF2's lattice (a = 3.226, c = 7.858 Å), and is 8.4 Å thick, with its lowest 57% of atoms held and Si outermost. In rev-vdW-DF2 it had the lowest surface energy of 19 endings of 9 low-index faces that aren't polar, each in its smallest cell, at chemical potentials midway between those of the film's equilibria with its two neighbouring solids.", "dft": "Plane-wave PAW DFT in our DFT code. Each adsorbed fragment and each step was calculated alone on a slab about 11 to 14 Å wide. Learned potentials proposed poses and paths, and rev-vdW-DF2 gave the structures and the adsorbates' harmonic vibrations. r²SCAN+rVV10, optB88-vdW and RPBE are single points on those. optB88-vdW is close kin to rev-vdW-DF2, so their agreement shows little. RPBE has no dispersion, and can leave a molecule unbound on those structures, which acts as a false barrier to its landing, so its kinetics means little for bulky precursors.", "network": "The steps were listed by rule: the loss of each ligand, the scissions of small fragments, chosen transfers of H and of ligands, and the ways to volatile products. A step outside that list may be faster. A metal complex or silane that any of our cycles doses is taken only in the pose in which it lands, even where a step makes it on the face. Some have a form that is lower by 0.2 to about 2 eV, so such a step can be far too slow.", "rates": "Harmonic transition-state theory, on the adsorbates' own modes less a saddle's lowest, with those under 50 cm⁻¹ raised to that, and ideal gases with their full entropy. There's no tunnelling, and equivalent paths count once. Diffusion and a molecule's landing in its adsorbed state are assumed to have no barrier. An atom joins or leaves a solid, with no barrier, as a bare adatom. On a flat face a lone one usually lies well above the solid, so the last ligand may leave more easily at a real step or island. A metal atom can also do so with one of the face's O, as at a kink, and in a further run with one halogen. Either can give etching, which may or may not be real. Where DFT's layers of a compound film's own elements, or of Al or Zn, gather into islands, atoms also pass straight between those and the solids, which can speed etching as well as growth, though a step's values are a lone adatom's. Other atoms first have to leave theirs.", "simulation": "Our own mean-field rate equations, with 15 sites a nm² and nothing fitted to measurements, ran from the clean face for up to 100 cycles. Residues can go on building up for thousands, so even a growth that isn't marked as still changing may later fall, or stop. By-products never return, one with a metal, Si or B but no C or H leaves no faster than its vapour pressure in that functional allows (where it isn't also a reactant, and the calculated solids and 100 Pa of O2 can make it up; RPBE's is often many powers of ten above the others', and can give false etching), and the face keeps its structure. In a cycle, residues stay on top and block the face, and a solid that their chemical potentials favour is only noted. The precursor was also run by itself, on the steps that all its cycles on this face share, and once more with its metal's carbides, nitrides, oxides and phosphides free to grow and one atomic layer of the film within reach. Any carbon of its own can also become graphite, with no barrier, in a third such run, and in no other. In those three its own O, and its N except on a nitride, are crowded as its other fragments are. No other solid has a surface of its own, so the model can miss the growth of an oxide that ends a real window. The cycles ended sooner only where they repeated exactly, or were very slow to integrate. Any others are marked as still changing if their deposit varied by over 5% plus 0.005 atoms a nm² in the last 30, unless they swing. A swing's mean can depend on the time steps. The metal and each calculated compound of the film's two elements can grow, with no barrier to nucleation or to mixing, though a bare metal atom reaches a compound only through its pure solid, and one atomic layer of the earlier film can react in each cycle, or in the whole of a reactant's run by itself. Many windows rest on that depth. Si or B that nothing takes up stays adsorbed, so its dose limits itself by assumption. Bare foreign adatoms that are under 1e-20 a site name no solid, unless the face also holds islands of them, or bare carbon chains.", "crowding": "A fragment's binding weakens as in DFT's layers of it, or of one with the same two or more atoms other than H, and steeply beyond the densest, which a small cell can make too sharp for a large ligand. Any other, and NH3, is raised by the layer's spreading pressure times its van der Waals footprint, and if it's volatile by at most its binding. Any attraction in DFT's layers is left out, unless single atoms gather into islands. A gas with a calculated vapour pressure counts as volatile above 1e-4 Pa, a sharp switch that can itself start or stop the growth. Only this cycle's own layers lend their curves, so another cycle on this face may crowd the same fragment differently. A molecule that may lie on top of the layer takes almost no room, so one that evaporates slowly can pile up past a layer. A metal complex's saddle is raised as its reactants are, and any other by the mean of its two sides. There are no hydrogen bonds between unlike species, so NH3 and H2O are hindered too much. In 5678 of our rev-vdW-DF2 calculations of a fragment or a saddle in a layer of another, made after this rule was chosen, the mean rise was 0.52 eV, and 0.80 eV by this rule, whose mean error was 0.50 eV (77% of the rises' mean size). 40% of those layers were of O, CO, Cl or F, and 75% on pure metals. A full layer can jam, since a step's products need their whole size in it, which can give a false lack of growth. Growth can be very sensitive to those sizes: making one residue 7% smaller cut one cycle's a hundredfold, and giving fragments that differ only in H their own sizes, in place of one, moved some onsets by over 200 K, in several functionals alike. The model also assumes that H crowds only H, that bare metal atoms crowd only each other, that a co-reactant's own O, N, halogen, Si, B, Al or Zn species crowd only each other (but for O beside a halide or oxide precursor), and that all the rest crowd each other. In DFT's layers those groups do crowd each other. The assumption stands in for a real layer's defects and for reactions on top of it, so the groups' amounts can add up to more than a real face holds. One further run has a single group."}, "checks_against_measurements": ["This model missed our pass mark against published processes (70% of each outcome right, and temperatures within 50 K, better than guessing their median and 75% in order). So did an earlier version, whose cases guided its changes. It ran at its own doses, on flat faces, and is fitted to no case, but wasn't built blind to any. Growth counted, self-limited or not, at any temperature that the paper tried, unless one foreign solid stayed favoured. The figures are rev-vdW-DF2's. Its new cases are too few for a pass. Of 6 processes that grew the metal, it grew it in 3, but all of those are just old cases with one more dose. In 6 that grew an oxide or a nitride, it grew no metal, but nothing else either. For 7 precursors, its temperatures of decomposition were a mean 219 K from the published ones (42% of the absolute temperature; +162 K with its sign), or 120 K (23%; +40 K) if their carbon can become graphite, against 85 K for guessing their median. Many of the published ones are only upper bounds, and one is disputed. On the old cases, which are no test of the changes, it grew the metal in 19 of the 24 that did (RPBE in 4, and rev-vdW-DF2 in 2 if every adsorbate crowds every other), and wrongly in 3 of the 11 that didn't. It was off by 78 K (16%; +58 K) in 18 lowest reported temperatures of growth, against 47 K for guessing, and by 267 K (50%; +255 K) in 8 of decomposition, or 126 K (24%; +37 K) with graphite, against 86 K. Temperatures outside 50 to 650 °C count as those ends, and without graphite 9 of the 15 precursors didn't decompose below 650 °C. Most of the processes that grew the metal burn the ligands of Ru, Rh or Ir, and none confirms the model's growth from a chloride, or of a silicide or an aluminide.", "Against the tabulated enthalpies of 26 whole reactions of 12 precursors (halides, carbonyls and RuO₄), for each molecule of precursor, the mean absolute error was 1.57 eV (47% of the mean size) in rev-vdW-DF2, 1.59 (47%) in r²SCAN+rVV10, 1.94 (57%) in optB88-vdW and 1.76 (52%) in RPBE. Every one was too far uphill in every method, so the methods' spread doesn't show this error. VASP repeated three of them in all but RPBE, and was a further 0.05 to 0.36 eV uphill (2% to 13% of the error). In rev-vdW-DF2, 93 differences between them of over 0.3 eV (5.1 on average) were 15% off, and 95% had the right sign. So rev-vdW-DF2 missed our pass mark (0.5 eV and 15%). For 3 that burn two precursors' ligands, the mean absolute error was 5.53 eV (8.9% of the mean size) in rev-vdW-DF2, 4.46 (7.1%) in r²SCAN+rVV10, 5.67 (9.1%) in optB88-vdW and 4.88 (7.8%) in RPBE. So rev-vdW-DF2 missed our pass mark (the same).", "Against 15 barriers of small molecules on Ru, Rh, Ir and NiAl, derived from measurements (three are those of functionals that match molecular beams, one of them RPBE), the mean absolute error was 0.41 eV (46% of the mean size) in rev-vdW-DF2, 0.50 (55%) in r²SCAN+rVV10, 0.35 (39%) in optB88-vdW and 0.16 (18%) in RPBE. On average rev-vdW-DF2 put the 7 from the gas 0.56 eV (77%) too low, the 5 splittings on the surface 0.29 eV (31%) too low and the 3 recombinations 0.28 eV (22%) too high. In rev-vdW-DF2, 29 differences between them of over 0.2 eV (0.87 on average) were 58% off, and 86% had the right sign. So rev-vdW-DF2 missed our pass mark (0.2 eV and 25%, with differences under 50% off and 85% right in sign). RPBE met it. Trends between faces are barely tested. No measured case had a halogen, a precursor or a large ligand, or was on Mo or a silicide.", "Against 9 binding energies of H, O and small molecules on Ru, Rh and Ir, derived from measurements, the mean absolute error was 0.33 eV (29% of the mean size) in rev-vdW-DF2, 0.49 (43%) in r²SCAN+rVV10, 0.33 (29%) in optB88-vdW and 0.29 (25%) in RPBE. In rev-vdW-DF2, all of them were too strong. RPBE's error is mostly that of NH₃ and two alkanes, which it binds too weakly or not at all. In rev-vdW-DF2, 7 differences between them of over 0.2 eV (0.61 on average) were 25% off, and 100% had the right sign. So rev-vdW-DF2 missed our pass mark (0.2 eV and 25%, with differences under 50% off and 85% right in sign). Trends between faces are barely tested. No measured case had a halogen, a precursor or a large ligand, or was on Mo or a compound."], "this_network": {"fragments": 48, "steps": {"with a saddle": 71, "with no saddle on their lowest proposed path": 4, "with an estimated top": 1, "dropped, since a fragment of theirs falls apart by itself": 2}, "layers": 9}, "how_steps_are_given": "Each functional's list is the reaction energy and the barrier (electronic, in eV), and log10 of the rate constant per second at 200, 300 and 400 °C. All are for the bare face, and count from reactants that lie apart, so crowding changes them. A rate is the constant times each reactant's coverage, and a landing's is for one site at its dose's pressure. The bonds and the prefactor are rev-vdW-DF2's, and the prefactor goes with the electronic barrier at 300 °C. The lists of fastest steps rank only scissions, chosen transfers and desorption, and not additions or most other reverse steps, which may be faster.", "cycle": {"simulation": "rev-vdW-DF2's at 400 °C", "outcome": "no growth of WSi2, with solid SiO2 favoured", "route": "A closed route for one unit of film, which doesn't run at any useful rate. It's pieced together from the commonest steps in any of that simulation's cycles, with a preference for taking up a co-reactant and for ordinary by-products. On balance this route takes up no H2.", "net": {"reaction": "WO2Cl2(g) + 12 SiHCl3(g) → WSi2(s) + 8 SiCl4(g) + 2 SiCl3OH(g) + 5 H2(g)", "electronic energy, and free energy at 200, 300 and 400 °C with each gas at 1 bar, in eV": {"rev-vdW-DF2": [-3.36, -3.47, -3.49, -3.52], "r²SCAN+rVV10": [-3.91, -4.02, -4.04, -4.07], "optB88-vdW": [-2.68, -2.79, -2.82, -2.84], "RPBE": [-1.9, -2.01, -2.03, -2.06]}, "agreement": "The functionals agree on the sign at 300 °C, where they differ by up to 2.01 eV, or 65% of its mean size.", "by_other_methods": {"about": "Enthalpy at 298 K, partly from measurement. The gases and the solid's free atoms are in each method, in Gaussians, with rev-vdW-DF2's vibrations. The atoms condense by their elements' measured enthalpies of sublimation (CRC Handbook, 2000), and a compound forms from its elements in rev-vdW-DF2. It has no spin–orbit coupling, whose lowering of a heavy atom would put deposition further downhill. No rate or simulation uses it. Against the tabulated enthalpies of 12 reductions of gaseous halides and oxides by H₂, the mean absolute error was 0.46 eV (20% of the mean size) in ωB97M-V, 0.55 (23%) in ωB97M(2) and 0.35 (15%) in CCSD(T). So ωB97M-V missed our pass mark (0.5 eV and 15%). On the 26 reactions by which the slabs' methods were checked, the mean absolute error was 0.72 eV (21% of the mean size) in ωB97M-V, 0.85 (25%) in ωB97M(2) and 0.32 (9.4%) in CCSD(T). On the 3 that burn ligands, the mean absolute error was 1.68 eV (2.7% of the mean size) in ωB97M-V, 1.68 (2.7%) in ωB97M(2) and 0.32 (2.1%) in CCSD(T) (on the 1 that gave a value). No scored case had Rh or Ir.", "enthalpy_at_25_°C_eV": {"CCSD(T)": -4.23, "ωB97M-V": -4.68, "ωB97M(2)": -3.69}}}, "doses": [{"dose": "WO2Cl2", "sum": "1/3 WSi2(s) + WO2Cl2(g) → 4/3 W(s) + 2/3 SiCl3* + 2 O*", "steps": [{"step": "WO2Cl2(g) → WO2Cl2*", "rev-vdW-DF2": [-2.94, 0.0, 3.7, 3.6, 3.6], "r²SCAN+rVV10": [-3.32, 0.0, 3.7, 3.6, 3.6], "optB88-vdW": [-2.98, 0.0, 3.7, 3.6, 3.6], "RPBE": [-1.45, 0.0, 3.7, 3.6, 3.6]}, {"step": "WO2Cl2* → WO2Cl* + Cl*", "rev-vdW-DF2": [-0.85, 4.9, 6.3, 7.3], "r²SCAN+rVV10": [-1.03, 0.78, 4.6, 6.1, 7.1], "optB88-vdW": [-0.77, 0.74, 5.0, 6.4, 7.4], "RPBE": [-1.07, 0.47, 7.9, 8.8, 9.4], "bonds_at_the_saddle": "W–Cl 4.03 Å", "log10_prefactor": 13.0}, {"step": "WO2Cl* → WOCl* + O*", "rev-vdW-DF2": [0.05, 1.12, 1.0, 3.1, 4.5], "r²SCAN+rVV10": [-0.05, 1.34, -1.3, 1.2, 2.9], "optB88-vdW": [0.03, 1.1, 1.2, 3.3, 4.7], "RPBE": [0.09, 1.24, -0.3, 2.0, 3.6], "bonds_at_the_saddle": "W–O 2.33 Å", "log10_prefactor": 12.9}, {"step": "WOCl* → WO* + Cl*", "rev-vdW-DF2": [0.09, 0.54, 6.5, 7.5, 8.2], "r²SCAN+rVV10": [0.19, 0.59, 6.0, 7.1, 7.9], "optB88-vdW": [0.1, 0.56, 6.4, 7.4, 8.1], "RPBE": [-0.16, 0.54, 6.6, 7.6, 8.3], "bonds_at_the_saddle": "W–Cl 3.04 Å", "log10_prefactor": 12.3}, {"step": "WO* → W(s) + O*, as at a kink, with no saddle by assumption", "reaction_energy_eV": {"rev-vdW-DF2": -0.54, "r²SCAN+rVV10": -0.7, "optB88-vdW": -0.56, "RPBE": -0.1}}, {"step": "1/2 WSi2(s) → 1/2 W(s) + Si*", "times": "2/3", "reaction_energy_eV": {"rev-vdW-DF2": 0.52, "r²SCAN+rVV10": 0.62, "optB88-vdW": 0.48, "RPBE": 0.51}}, {"step": "Cl* + Si* → SiCl*", "times": "2/3", "rev-vdW-DF2": [0.58, 0.9, 2.6, 4.3, 5.5], "r²SCAN+rVV10": [0.56, 0.95, 2.1, 3.9, 5.1], "optB88-vdW": [0.51, 0.86, 3.1, 4.7, 5.8], "RPBE": [0.59, 0.98, 1.8, 3.6, 4.9], "bonds_at_the_saddle": "Si–Cl 2.27 Å", "log10_prefactor": 12.2}, {"step": "SiCl* + Cl* → SiCl2*", "times": "2/3", "rev-vdW-DF2": [0.26, 0.55, 6.5, 7.6, 8.3], "r²SCAN+rVV10": [0.29, 0.65, 5.5, 6.7, 7.5], "optB88-vdW": [0.25, 0.57, 6.3, 7.4, 8.1], "RPBE": [0.37, 0.7, 5.0, 6.3, 7.2], "bonds_at_the_saddle": "Cl–Si 2.30 Å", "log10_prefactor": 12.4}, {"step": "SiCl2* + Cl* → SiCl3*", "times": "2/3", "rev-vdW-DF2": [0.4, 0.62, 5.8, 6.9, 7.7], "r²SCAN+rVV10": [0.46, 0.72, 4.8, 6.1, 7.0], "optB88-vdW": [0.33, 0.67, 5.2, 6.5, 7.4], "RPBE": [0.19, 0.81, 3.8, 5.3, 6.3], "bonds_at_the_saddle": "Si–Cl 2.60 Å", "log10_prefactor": 12.4}]}, {"dose": "SiHCl3", "sum": "4/3 W(s) + 12 SiHCl3(g) + 2/3 SiCl3* + 2 O* → 4/3 WSi2(s) + 8 SiCl4(g) + 2 SiCl3OH(g) + 5 H2(g)", "steps": [{"step": "SiHCl3(g) → SiHCl3*", "times": "12", "rev-vdW-DF2": [-0.4, 0.0, 4.8, 4.8, 4.8], "r²SCAN+rVV10": [-0.41, 0.0, 4.8, 4.8, 4.8], "optB88-vdW": [-0.5, 0.0, 4.8, 4.8, 4.8], "RPBE": [0.22, 0.22, -1.1, -0.4, 0.1]}, {"step": "SiHCl3* → SiCl3* + H*", "times": "12", "rev-vdW-DF2": [-1.3, 0.46, 7.7, 8.4, 8.9], "r²SCAN+rVV10": [-1.46, 0.52, 7.0, 7.8, 8.5], "optB88-vdW": [-1.28, 0.51, 7.1, 7.9, 8.5], "RPBE": [-1.26, 0.64, 5.7, 6.8, 7.6], "bonds_at_the_saddle": "Si–H 1.60 Å", "log10_prefactor": 12.4}, {"step": "SiCl3* → SiCl2* + Cl*", "times": "8/3", "rev-vdW-DF2": [-0.4, 0.23, 10.1, 10.4, 10.7], "r²SCAN+rVV10": [-0.46, 0.26, 9.7, 10.2, 10.5], "optB88-vdW": [-0.33, 0.35, 8.8, 9.4, 9.8], "RPBE": [-0.19, 0.62, 5.8, 7.0, 7.8], "bonds_at_the_saddle": "Si–Cl 2.60 Å", "log10_prefactor": 12.4}, {"step": "SiCl2* → SiCl* + Cl*", "times": "8/3", "rev-vdW-DF2": [-0.26, 0.29, 9.4, 10.0, 10.4], "r²SCAN+rVV10": [-0.29, 0.36, 8.8, 9.4, 9.9], "optB88-vdW": [-0.25, 0.33, 9.1, 9.7, 10.1], "RPBE": [-0.37, 0.32, 9.1, 9.7, 10.1], "bonds_at_the_saddle": "Cl–Si 2.30 Å", "log10_prefactor": 12.6}, {"step": "SiCl* → Cl* + Si*", "times": "8/3", "rev-vdW-DF2": [-0.58, 0.32, 9.2, 9.8, 10.2], "r²SCAN+rVV10": [-0.56, 0.39, 8.5, 9.2, 9.7], "optB88-vdW": [-0.51, 0.35, 9.0, 9.6, 10.0], "RPBE": [-0.59, 0.38, 8.6, 9.3, 9.8], "bonds_at_the_saddle": "Si–Cl 2.27 Å", "log10_prefactor": 12.6}, {"step": "SiCl3* + Cl* → SiCl4*", "times": "8", "rev-vdW-DF2": [1.52, 1.95, -8.5, -4.9, -2.3], "r²SCAN+rVV10": [1.64, 2.19, -11.0, -6.9, -4.1], "optB88-vdW": [1.52, 1.95, -8.5, -4.9, -2.3], "RPBE": [1.43, 2.19, -10.9, -6.9, -4.0], "bonds_at_the_saddle": "Cl–Si 2.20 Å", "log10_prefactor": 12.3}, {"step": "SiCl4* → SiCl4(g)", "times": "8", "rev-vdW-DF2": [0.41, 0.41, 11.9, 12.5, 12.9], "r²SCAN+rVV10": [0.43, 0.43, 11.8, 12.4, 12.7], "optB88-vdW": [0.52, 0.52, 10.8, 11.6, 12.1], "RPBE": [-0.23, 0.0, 13.0, 13.1, 13.1], "log10_prefactor": 16.1}, {"step": "5/3 W(s) + Si* → 1/3 W5Si3(s)", "times": "4/5", "reaction_energy_eV": {"rev-vdW-DF2": -0.44, "r²SCAN+rVV10": -0.57, "optB88-vdW": -0.39, "RPBE": -0.45}}, {"step": "1/7 W5Si3(s) + Si* → 5/7 WSi2(s)", "times": "28/15", "reaction_energy_eV": {"rev-vdW-DF2": -0.55, "r²SCAN+rVV10": -0.64, "optB88-vdW": -0.51, "RPBE": -0.54}}, {"step": "2 H* → H2*", "times": "5", "rev-vdW-DF2": [1.08, 1.73, -4.5, -1.4, 0.8], "r²SCAN+rVV10": [1.31, 1.92, -6.5, -3.0, -0.6], "optB88-vdW": [1.08, 1.8, -5.2, -2.0, 0.3], "RPBE": [1.06, 1.8, -5.1, -1.9, 0.3], "bonds_at_the_saddle": "H–H 0.95 Å", "log10_prefactor": 13.8}, {"step": "H2* → H2(g)", "times": "5", "rev-vdW-DF2": [0.06, 0.06, 11.3, 11.2, 11.2], "r²SCAN+rVV10": [0.06, 0.06, 11.4, 11.3, 11.2], "optB88-vdW": [0.08, 0.08, 11.1, 11.1, 11.1], "RPBE": [-0.02, 0.0, 12.2, 12.0, 11.8], "log10_prefactor": 11.8}, {"step": "H* + O* → OH*", "times": "2", "rev-vdW-DF2": [0.13, 1.55, -2.8, 0.0, 1.9], "r²SCAN+rVV10": [0.21, 1.77, -5.1, -1.9, 0.3], "optB88-vdW": [0.19, 1.63, -3.6, -0.7, 1.4], "RPBE": [-0.07, 1.6, -3.3, -0.5, 1.6], "bonds_at_the_saddle": "O–H 1.28 Å", "log10_prefactor": 13.6}, {"step": "SiCl3* + OH* → SiCl3OH*", "times": "2", "rev-vdW-DF2": [1.12, 1.76, -6.4, -3.1, -0.8], "r²SCAN+rVV10": [1.19, 1.99, -8.9, -5.2, -2.6], "optB88-vdW": [1.13, 1.76, -6.4, -3.1, -0.8], "RPBE": [1.09, 1.9, -7.9, -4.4, -1.9], "bonds_at_the_saddle": "O–Si 1.70 Å", "log10_prefactor": 12.3}, {"step": "SiCl3OH* → SiCl3OH(g)", "times": "2", "rev-vdW-DF2": [0.54, 0.54, 11.7, 12.6, 13.1], "r²SCAN+rVV10": [0.59, 0.59, 11.1, 12.1, 12.7], "optB88-vdW": [0.63, 0.63, 10.8, 11.8, 12.4], "RPBE": [-0.12, 0.0, 13.0, 13.1, 13.1], "log10_prefactor": 17.3}]}]}, "competing_reactions": {"fastest_steps_of_each_reactant_and_ligand": {"WO2Cl2*": [{"step": "WO2Cl2* + Si* → WO2Cl* + SiCl*", "rev-vdW-DF2": [-0.27, 0.75, 4.9, 6.3, 7.3], "r²SCAN+rVV10": [-0.47, 0.77, 4.7, 6.1, 7.1], "optB88-vdW": [-0.26, 0.77, 4.8, 6.2, 7.2], "RPBE": [-0.48, 0.7, 5.4, 6.7, 7.6], "bonds_at_the_saddle": "W–Cl 2.54 Å, Cl–Si 2.62 Å", "log10_prefactor": 12.9}, {"step": "WO2Cl2* → WO2Cl* + Cl*", "values": "as above"}, {"step": "WO2Cl2* → WOCl2* + O*", "rev-vdW-DF2": [0.21, 1.09, 1.3, 3.3, 4.8], "r²SCAN+rVV10": [-0.05, 1.17, 0.5, 2.7, 4.2], "optB88-vdW": [0.29, 1.03, 2.0, 3.9, 5.2], "RPBE": [0.36, 1.17, 0.4, 2.6, 4.1], "bonds_at_the_saddle": "W–O 3.08 Å", "log10_prefactor": 12.9}, {"step": "WO2Cl2* → WO2Cl2(g)", "rev-vdW-DF2": [2.94, 2.94, -12.4, -7.1, -3.4], "r²SCAN+rVV10": [3.32, 3.32, -16.5, -10.5, -6.3], "optB88-vdW": [2.98, 2.98, -12.8, -7.4, -3.7], "RPBE": [1.45, 1.45, 3.5, 6.0, 7.7], "log10_prefactor": 18.8}], "SiHCl3*": [{"step": "SiHCl3* → SiHCl3(g)", "rev-vdW-DF2": [0.4, 0.4, 12.3, 12.8, 13.1], "r²SCAN+rVV10": [0.41, 0.41, 12.1, 12.7, 13.1], "optB88-vdW": [0.5, 0.5, 11.2, 11.9, 12.4], "RPBE": [-0.22, 0.0, 13.0, 13.1, 13.1], "log10_prefactor": 16.3}, {"step": "SiHCl3* → SiCl3* + H*", "values": "as above"}, {"step": "SiHCl3* → SiHCl2* + Cl*", "rev-vdW-DF2": [-1.37, 0.53, 6.5, 7.4, 8.1], "r²SCAN+rVV10": [-1.5, 0.63, 5.4, 6.6, 7.4], "optB88-vdW": [-1.35, 0.56, 6.1, 7.1, 7.9], "RPBE": [-1.32, 0.67, 5.0, 6.2, 7.1], "bonds_at_the_saddle": "Si–Cl 2.20 Å", "log10_prefactor": 12.1}], "H2*": [{"step": "H2* → H2(g)", "values": "as above"}, {"step": "H2* → 2 H*", "rev-vdW-DF2": [-1.08, 0.65, 3.4, 4.4, 5.1], "r²SCAN+rVV10": [-1.31, 0.6, 3.8, 4.8, 5.4], "optB88-vdW": [-1.08, 0.72, 2.7, 3.8, 4.6], "RPBE": [-1.06, 0.73, 2.5, 3.7, 4.5], "bonds_at_the_saddle": "H–H 0.95 Å", "log10_prefactor": 10.1}, {"step": "H2* + O* → OH* + H*", "rev-vdW-DF2": [-0.95, 0.72, 2.0, 3.2, 4.1], "r²SCAN+rVV10": [-1.1, 0.71, 2.1, 3.3, 4.2], "optB88-vdW": [-0.89, 0.81, 1.1, 2.5, 3.5], "RPBE": [-1.13, 0.83, 0.9, 2.3, 3.3], "bonds_at_the_saddle": "H–H 0.95 Å, H–O 1.34 Å", "log10_prefactor": 9.6}]}, "the_precursor_alone": {"about": "One dose and purge of the precursor on the clean face at 400 °C, in rev-vdW-DF2's simulation.", "gases_given_off_less_taken_up_per_nm2": {"WO2Cl2(g)": -7.1, "SiCl2(g)": 7.1, "SiCl4(g)": 0.0069}, "left_on_each_nm2": {"O*": 14, "SiO*": 0.38}, "one_of_its_routes": "1/2 WSi2(s) + WO2Cl2(g) → 3/2 W(s) + SiCl2(g) + 2 O*", "steps": [{"step": "WO2Cl2(g) → WO2Cl2*", "values": "as above"}, {"step": "WO2Cl2* → WO2Cl* + Cl*", "values": "as above"}, {"step": "WO2Cl* → WOCl* + O*", "values": "as above"}, {"step": "WOCl* → WO* + Cl*", "values": "as above"}, {"step": "WO* → W(s) + O*, as at a kink, with no saddle by assumption", "values": "as above"}, {"step": "1/2 WSi2(s) → 1/2 W(s) + Si*", "values": "as above"}, {"step": "Cl* + Si* → SiCl*", "values": "as above"}, {"step": "SiCl* + Cl* → SiCl2*", "values": "as above"}, {"step": "SiCl2* → SiCl2(g)", "rev-vdW-DF2": [2.21, 2.21, -5.4, -1.5, 1.2], "r²SCAN+rVV10": [2.61, 2.61, -9.7, -5.1, -1.8], "optB88-vdW": [2.17, 2.17, -5.0, -1.2, 1.4], "RPBE": [1.48, 1.48, 2.4, 4.9, 6.7], "log10_prefactor": 17.9}]}, "by_thermodynamics": {"about": "Each reactant's most favourable overall reaction by itself or with the film, whatever its rate, among the calculated solids and this network's gases, by rev-vdW-DF2's free energy at 300 °C.", "WO2Cl2": {"reaction": "3/4 WSi2(s) + WO2Cl2(g) → SiO2(s) + 7/4 W(s) + 1/2 SiCl4(g)", "electronic energy, and free energy at 200, 300 and 400 °C with each gas at 1 bar, in eV": {"rev-vdW-DF2": [-3.83, -3.12, -2.98, -2.85], "r²SCAN+rVV10": [-4.46, -3.75, -3.62, -3.48], "optB88-vdW": [-4.1, -3.38, -3.25, -3.11], "RPBE": [-2.79, -2.08, -1.95, -1.81]}, "agreement": "The functionals agree on the sign at 300 °C, where they differ by up to 1.67 eV, or 57% of its mean size."}, "SiHCl3": {"reaction": "SiHCl3(g) → 1/4 Si(s) + 3/4 SiCl4(g) + 1/2 H2(g)", "electronic energy, and free energy at 200, 300 and 400 °C with each gas at 1 bar, in eV": {"rev-vdW-DF2": [-0.01, -0.08, -0.09, -0.1], "r²SCAN+rVV10": [0.0, -0.07, -0.08, -0.09], "optB88-vdW": [0.0, -0.06, -0.07, -0.09], "RPBE": [0.08, 0.01, 0.0, -0.01]}, "agreement": "The functionals disagree on the sign at 300 °C, where they differ by up to 0.09 eV."}, "H2": "none"}, "decomposition_in_the_gas": {"method": "Single points in Gaussian bases in our DFT code, on PBE0-D3(BJ) structures, for the single steps that a search with the learned potential OrbMol-v2 found likeliest. Saddles have transition-state theory's rates, and bonds that break without one a ceiling, from rejoining at every collision. The rates are for 10 Pa of the vapour in 100 Pa of N2, and are forward ones alone, so less is lost where the products rejoin. Surfaces, chains and routes of several steps aren't counted, and can be far faster. Against 5 measured rates of silanes' and aluminium alkyls' eliminations at high pressure, the rates were off by a mean factor of 18.1 in ωB97M-V, 19.8 in PBE0-D3(BJ) and 86.0 in r²SCAN-D4. As free-energy barriers, in ωB97M-V, 8 differences between them of over 0.2 eV (0.68 on average) were 29% off, and 100% had the right sign. So ωB97M-V missed our pass mark (tenfold, with differences under 50% off and 85% right in sign). No transition metal's rate was checked, nor the slowing at low pressure. These rates aren't in the simulation.", "WO2Cl2": {"fastest_at_400_°C": "WO2Cl2 → WO2Cl + Cl", "log10 of a ceiling on the calculated channels' forward rate per second at 200, 300 and 400 °C": {"ωB97M-V": [-31.6, -23.5, -17.9], "PBE0-D3(BJ)": [-32.3, -24.1, -18.4], "r²SCAN-D4": [-33.5, -25.1, -19.2], "ωB97M(2)": [-32.5, -24.3, -18.6], "CCSD(T)": [-31.6, -23.5, -17.9]}}, "SiHCl3": {"fastest_at_400_°C": "SiHCl3 → SiCl2 + HCl", "log10 of the calculated channels' forward rate per second at 200, 300 and 400 °C": {"ωB97M-V": [-18.0, -12.5, -8.6], "PBE0-D3(BJ)": [-16.2, -11.0, -7.4], "r²SCAN-D4": [-15.6, -10.5, -7.0], "ωB97M(2)": [-18.8, -13.1, -9.2], "CCSD(T)": [-18.4, -12.8, -8.9]}}, "H2": {"fastest_at_400_°C": "H2 → 2 H", "log10 of a ceiling on the calculated channels' forward rate per second at 200, 300 and 400 °C": {"ωB97M-V": [-39.8, -31.6, -25.8], "PBE0-D3(BJ)": [-38.0, -30.1, -24.5], "r²SCAN-D4": [-39.4, -31.3, -25.6], "ωB97M(2)": [-39.8, -31.6, -25.8], "CCSD(T)": [-40.2, -31.9, -26.1]}}}}, "simulated_growth": {"about": "Simulated every 25 °C. Growth is the metal's atoms a nm² in the last cycle, and counts from 0.15. It's unlimited, as in chemical vapour deposition, if it's over 30 or if a dose of the precursor by itself still deposits over a quarter as much after 200 to 1,900 s of it, on the shared steps, which lack any traps or routes that this cycle's add. That deposit may then still be changing, by tenfold or more. What one reactant deposits otherwise is named at about that share, and etching is a net loss of the metal. Such rates assume an endless supply of gas. Self-limited growth needn't be saturated, since the cycle may clear the residues that stop a reactant by itself. A window is where growth is self-limited, the metal's share of the deposit is within 9 at.% of the film's, the precursor doesn't go on depositing with its residues, and no foreign solid is named. One is named only if it's favoured at the end of every dose (in unlimited growth, of the precursor's), among the elements and the incomplete set of compounds, nearly all binary, that were calculated. The face also has to hold over one atom a nm² of each of its foreign elements, even if only in whole ligands, so a solid may be favoured within a window too. Of several, the one that gains most for each of its atoms is named, though another may be more stable. Where the cycles swing, and no solid passes that test in all of them, one that passes it in over half of them is named. All four functionals put every checked deposition from a halide, a carbonyl or RuO4 too far uphill, by about half of its enthalpy's mean size, so a lack of growth, or etching, may be false even where they agree.", "doubt": "SiO leaves as fast as its vapour pressure in the model allows at 550 °C in rev-vdW-DF2; 600 to 650 °C in optB88-vdW; 425 °C in RPBE. That rate is an upper bound, and the pressure can be several powers of ten off, so any etching, onset or end of growth there is unsure. In rev-vdW-DF2 WO2Cl2's dose is over 10,000 times its vapour pressure at 50 °C, so it would probably just condense there. The model doesn't let it, so any growth there may be false. Near or below the simulated amounts of O*, DFT's layers rebuild the face or react, so their saturation is unsure, and a real face may go on reacting.", "rev-vdW-DF2": {"outcomes": {"50 to 425 °C": "no growth of WSi2, with solid SiO2 favoured", "450 to 650 °C": "etching"}, "°C": [100, 150, 200, 250, 300, 350, 400], "W in a cycle": [0.0081, 0, 0, 0, 0, 0, -0.0068], "Si in a cycle": [0, 0, 0, -0.048, 0, 0, -0.013], "W from the precursor alone": [0, 0, 0, 0, 0, 0, 0], "still_changing_in_the_last_cycle": "125 °C", "where_the_film_loses_almost_only_Si,_which_can't_last": "250 °C", "at_400_°C_where_the_cycles_give_no_growth": {"left_on_each_nm2": {"O*": 15, "H*": 0.2, "SiCl3*": 0.12}}}, "r²SCAN+rVV10": {"outcomes": {"50 to 575 °C": "no growth of WSi2, with solid SiO2 favoured", "600 °C": "etching, with solid SiO2 favoured", "625 to 650 °C": "etching"}, "°C": [100, 150, 200, 250, 300, 350, 400], "W in a cycle": [0, 0, 0, 0, 0, 0, 0], "Si in a cycle": [0, 0, 0, 0, 0, -0.054, 0], "W from the precursor alone": [0, 0, 0.022, 0, 0, 0, 0], "still_changing_in_the_last_cycle": "150 and 375 °C", "where_the_film_loses_almost_only_Si,_which_can't_last": "325 to 350 °C", "where_the_layer_swings_from_cycle_to_cycle_so_that_the_last_ones'_mean_is_given": "600 to 625 °C", "at_400_°C_where_the_cycles_give_no_growth": {"left_on_each_nm2": {"O*": 16, "SiCl3*": 3.0, "H*": 1.1}, "most_limiting_step": "SiCl3* + OH* → SiCl3OH*, in the dose and purge of H2. Its barrier on the bare face is 1.99 eV. Made ten times faster both ways, it raises the growth a few cycles later from 1.9e-05 to 0.00036, the most of 31 tried that pile up no residue. Over the last 20 of 200 more cycles the mean growth is 0.00042 with that haste, and 5.6e-05 without."}}, "optB88-vdW": {"outcomes": {"50 to 450 °C": "no growth of WSi2, with solid SiO2 favoured", "475 °C": "no growth of WSi2", "500 to 550 °C": "etching", "575 to 650 °C": "etching; a dose converts or removes nearly all of the main solid within reach, so the amounts may depend on that assumed depth"}, "°C": [100, 150, 200, 250, 300, 350, 400], "W in a cycle": [0, 0, 0, 0, 0, 0, 0], "Si in a cycle": [0, 0, 0, -0.069, 0, 0, 0], "W from the precursor alone": [0, 0.016, 0, 0, 0, 0, 0], "where_the_film_loses_almost_only_Si,_which_can't_last": "225 to 250 °C", "earlier_cycles_that_did_grow_where_the_last_doesn't,_if_ten_or_more": {"175 °C": 11}, "at_400_°C_where_the_cycles_give_no_growth": {"left_on_each_nm2": {"O*": 15, "H*": 0.48, "SiCl3*": 0.35}, "most_limiting_step": "SiCl3* + OH* → SiCl3OH*, in the dose and purge of SiHCl3. Its barrier on the bare face is 1.76 eV. Made ten times faster both ways, it raises the growth a few cycles later from 8.3e-05 to 0.00014, the most of 26 tried that pile up no residue. Over the last 20 of 200 more cycles the mean growth is 0.0013 with that haste, and 9.8e-05 without."}}, "RPBE": {"outcomes": {"50 to 375 °C": "no growth of WSi2, with solid SiO2 favoured", "400 to 650 °C": "no growth of WSi2"}, "°C": [100, 150, 200, 250, 300, 350, 400], "W in a cycle": [0.009, 0, 0, 0, 0, 0, 0], "Si in a cycle": [0, -0.008, 0, 0, 0, 0, 0], "W from the precursor alone": [0, 0.011, 0, 0, 0, 0, 0], "still_changing_in_the_last_cycle": "150 °C", "earlier_cycles_that_did_grow_where_the_last_doesn't,_if_ten_or_more": {"175 °C": 13}, "at_400_°C_where_the_cycles_give_no_growth": {"left_on_each_nm2": {"O*": 12, "H*": 0.42}, "most_limiting_step": "The face is still slowly filling with O, of which the doses remove less than they bring."}}, "rev-vdW-DF2, if every adsorbate crowds every other": {"50 to 500 °C": "no growth of WSi2, with solid SiO2 favoured", "525 to 650 °C": "no growth of WSi2"}, "rev-vdW-DF2, if a metal atom can join or leave the film with one halogen, as at a kink": {"50 to 375 °C": "no growth of WSi2, with solid SiO2 favoured", "400 to 425 °C": "etching, with solid SiO2 favoured", "450 to 650 °C": "etching"}}, "one_simulated_cycle": {"about": "Cycle 100 of rev-vdW-DF2's simulation at 400 °C, on each nm². Only the largest amounts are given.", "doses": [{"dose": "WO2Cl2", "gases_given_off_less_taken_up": {"H2(g)": 0.051, "SiCl2(g)": 0.042, "SiCl4(g)": 0.019, "WO2Cl2(g)": -0.019, "HCl(g)": 0.011}, "left_after_its_purge": {"O*": 15, "H*": 0.089, "SiCl3*": 0.07}, "change_in_solids": {"W(s)": 0.023}}, {"dose": "SiHCl3", "gases_given_off_less_taken_up": {"SiHCl3(g)": -12, "SiCl2(g)": 5.9, "H2(g)": 5.5, "SiCl4(g)": 5.0, "HCl(g)": 0.78, "WO2Cl2(g)": 0.011, "WOCl3(g)": 0.0095}, "left_after_its_purge": {"O*": 15, "SiCl3*": 1.0, "H*": 0.16}, "change_in_solids": {"W(s)": -0.021}}, {"dose": "H2", "gases_given_off_less_taken_up": {"SiCl2(g)": 0.38, "SiHCl3(g)": 0.38, "H2(g)": -0.33, "HCl(g)": 0.23, "SiCl4(g)": 0.14}, "left_after_its_purge": {"O*": 15, "H*": 0.2, "SiCl3*": 0.12}, "change_in_solids": {}}]}, "simulated_window_up_to_400_°C": {"rev-vdW-DF2": "none", "r²SCAN+rVV10": "none", "optB88-vdW": "none", "RPBE": "none", "agreement": "No functional has one.", "rev-vdW-DF2, if every adsorbate crowds every other": "none", "rev-vdW-DF2, if a metal atom can join or leave the film with one halogen, as at a kink": "none"}}